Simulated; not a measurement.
{"formula": "BaSnO2", "space_group": "P2_1/c", "property": "band gap's change with temperature", "method": {"name": "the non-adiabatic theory of Allen, Heine and Cardona, with r²SCAN's electrons and harmonic phonons from displaced atoms in a supercell, and a learned potential's thermal expansion", "program": "VASP 6.6.1, with our DFT code for the Born charges, the electronic permittivity and the expansion's effect on the gap; UPET 0.3.1 for the learned potentials; phonopy 4.13.0 to test the phonons; and our own scripts for the force constants, the longest polar waves, Fröhlich's estimate and the expansion", "known_error": "In our tests on tetrahedral group IV, III–V and II–VI semiconductors, 12 slopes near 300 K were typically 12% off measurement, mostly too gentle, and 15 zero-point shifts 40% off (most against the values in Miglio et al., arXiv:2011.12765), mostly too large in size, but other crystals may err far more: in LiH the method missed nearly all of the gap's measured fall from 0 to 300 K."}, "notes": ["The thermal expansion is by the quasi-harmonic approximation to first order, in the learned potential PET-MAD, on a structure that the potential relaxed and DFT didn't. Its strains are put on the cell that is given, and DFT gives their effect on the gap.", "Such potentials' expansions are typically 10 to 20% off measurement, and sometimes far more, and they often err on which axis expands more.", "The phonons were calculated in one supercell, of 64 atoms and with one wave vector for its electrons, and interpolated to a mesh of 16×10×14, with a correction for longer polar waves.", "A broadening of the levels by 20 meV leaves the polar phonons' part of the slope unsure by about 20%, and usually too steep.", "Each shift, and each change of the cell, is from the static crystal, whose atoms are at rest. A band edge's shift is positive upward in energy. The edges' wave vectors are the ground state's, and a real or warm crystal may order its valleys otherwise. Excitons, spin–orbit coupling and the phonons' anharmonicity are left out.", "The real gap of some compounds of divalent Sn widens with warming. If this is such a crystal, even the slope's sign may be wrong. After our tests, and with our DFT code, this method gave PbTe +0.03 meV/K in all and −0.08 at a fixed lattice, against a measured +0.3 to +0.5 (quoted in arXiv:1809.02643).", "Fröhlich's binding, αħω, is what the field of the polar phonons alone would give a carrier at its band edge, and is only for comparison. Its mass is the square of the mean of √m over directions and over the edge's bands, a polar phonon's energy from the edge.", "A band edge's k is in the reciprocal vectors of the cell that is given.", "The remaining notes are on the crystal's structure and ground state.", "The gap in r²SCAN is typically 20 to 30% too narrow, by our tests."], "caution": "Some of these results are doubtful; see the notes after them.", "values": {"slope_at_300_K_meV_per_K": null, "zero_point_shift_meV": null, "shift_at_300_K_meV": null}, "structure": {"cell": {"a": 5.268, "b": 11.015, "c": 5.464, "beta": 92.37}, "sites": [["Ba", "4e", 0.0149, 0.1263, 0.2418], ["Sn", "4e", 0.4893, 0.6285, 0.7556], ["O", "4e", 0.1221, 0.1288, 0.7329], ["O", "4e", 0.448, 0.6979, 0.1063]], "relaxed_in": "r²SCAN", "starting_structure": "a calculated one from the Open Quantum Materials Database"}, "ground_state": {"method": "r²SCAN", "program": "our DFT code", "energy_above_hull_meV_per_atom": 89, "band_gap_eV": 1.8, "band_gap_with_spin_orbit_eV": 1.8, "magnetic_order": "none"}, "notes_on_the_results": {"notes": ["No value is given.", "In r²SCAN a phonon branch is imaginary or nearly so between the wave vectors that were calculated.", "Either the crystal is close to a distortion or the interpolation fails, and harmonic averages can't be trusted.", "The run's numbers follow all the same, and may be far off.", "At a fixed lattice, zero-point motion moves the valence edge (at a point near k = (0.5, 0.39, 0)) by +112 meV and the conduction edge (at the zone-boundary point k = (0.5, 0, 0)) by −112, and so the gap by −224.", "At 300 K these are +131, −178 and −309 meV.", "For comparison, the long-range field of polar phonons alone would bind a hole by 106 meV (α = 2.7, with ⟨√m⟩² = 1 electron masses), and an electron by 90 meV (α = 2.3, with ⟨√m⟩² = 0.72 electron masses).", "That is Fröhlich's αħω, with ε∞ = 5.1, ε₀ = 16.6 and a mean polar phonon of 40 meV.", "The phonons' mean energy is 27 meV.", "The atoms' root mean square displacements along one axis at 0 and 300 K are, in pm: O 6.9 and 13.8; Sn 3.9 and 11.0; Ba 4.1 and 11.4.", "The crystal distorts, or has imaginary modes at rest or under a slight strain, in the learned potential PET-OMAD, which relaxes the structure in place of DFT.", "The expansion changes the volume by +0.51% at 0 K and +1.28% at 300 K, by which temperature it has changed a by +0.38%, b by +0.47% and c by +0.42%.", "That would move the gap by +5 meV at 0 K and +18 meV at 300 K, with a slope of +0.057 meV/K.", "A second learned potential, PET-OMat, gives its own expansion, likewise of a structure that it relaxed, which moves the gap by +2 meV at 0 K and +40 meV at 300 K, with a slope of +0.131 meV/K.", "In all, the gap lies −219 meV from the static crystal's at 0 K, and −290 meV at 300 K.", "Near 300 K it changes by −0.424 meV/K: −0.481 by vibrations and +0.057 by expansion.", "With the static gap of 1.80 eV in r²SCAN, that leaves 1.51 eV at 300 K.", "None of these shifts is settled.", "Halving that mesh moves the shifts at 0 and 300 K by 23 and 12 meV, and the slope by 0.14 meV/K, so they are rough.", "Some phonons come out imaginary or next to zero from the interpolation, and the imaginary ones are left out.", "A second run, in a wider supercell, could outlast the 20 hours that a run is given here.", "In VASP's runs for the vibrations, the gap between the wave vectors of the ground state's edges is 1.79 eV before any shift."]}, "run_times": {"this_property": ["Our DFT code, r²SCAN single point (16 atoms, 48 k-points): 20 s on 4 vCPUs (AMD EPYC).", "Our DFT code, r²SCAN single point, 7 runs (16 atoms, 128 k-points): 9 to 14 s each on 16 vCPUs (AMD EPYC), summing to 78 s.", "Our DFT code, r²SCAN DFPT permittivity and Born charges with their ground state (16 atoms, 48 k-points, further k-points of its own for the field's response): 31 s on 16 vCPUs (AMD EPYC).", "The learned potential PET-OMAD, relaxation and elastic constants (16 atoms): 19 s on 16 vCPUs (AMD EPYC).", "The learned potential PET-MAD, relaxation, and quasi-harmonic phonons in supercells (16-atom unit cell): 1.9 min on 16 vCPUs (AMD EPYC).", "Our DFT code, r²SCAN single point with band energies, 8 runs (16 atoms): from 16 s (36 k-points, bands at 29 k-points) to 21 s (24 k-points, bands at 29 k-points) on 4 vCPUs (AMD EPYC), summing to 2.5 min.", "The learned potential PET-OMat, relaxation, and quasi-harmonic phonons in supercells (16-atom unit cell): 1.8 min on 16 vCPUs (AMD EPYC)."]}}